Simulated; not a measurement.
{"formula": "Y2RuRh", "space_group": "P4/mmm", "property": "Mössbauer parameters", "of": {"nucleus": "99Ru"}, "method": {"name": "r²SCAN", "program": "dft", "known_error": "In our tests its isomer shifts missed 11 measured ones by 0.06 mm/s on average, of a range of 1.9."}, "notes": ["The parameters are for atoms at rest. Velocities are for the γ ray of 89.4 keV. The coupling is eQVzz, for the excited level's tabulated quadrupole moment Q of +231 mb (Stone, IAEA, INDC(NDS)-0833, 2021).", "The isomer shift is against Ru metal, from the density at the nucleus by a straight line that is fitted to the measured shifts of 11 sites. Four of those are complex ions, which we calculated in salts of our own choice. We haven't compared this nucleus's calculated couplings with measured ones."], "values": {"sites": {"Ru": {"isomer_shift_mm_per_s": -0.22, "quadrupole_coupling_mm_per_s": -0.16, "Vzz_1e21_V_per_m2": -2.04, "asymmetry": 0, "Vzz_axis": "along c"}}}, "structure": {"cell": {"a": 4.804, "c": 3.411}, "sites": [["Y", "2e", 0, 0.5, 0.5], ["Ru", "1a", 0, 0, 0], ["Rh", "1c", 0.5, 0.5, 0]], "relaxed_in": "r²SCAN", "starting_structure": "a calculated one from the Open Quantum Materials Database"}, "ground_state": {"method": "r²SCAN", "program": "dft", "energy_above_hull_meV_per_atom": 6, "magnetic_order": "none"}, "notes_on_the_results": {"notes": ["By Löwdin's projections, Ru's d orbitals hold 7.59 electrons, and dxy + dx²−y² − (dxz + dyz)/2 − dz² is 0.00, with z along the axis of Vzz. These counts move charge from anions to cations, so they compare only between sites with like neighbours, and to about 0.03 electron. A positive imbalance makes Vzz more positive, but uneven p orbitals, which aren't counted, often outweigh it."]}, "run_times": {"this_property": ["r²SCAN single point with electric field gradients (4 atoms, 12,716 k-points): 18 s on 16 vCPUs (AMD EPYC).", "r²SCAN single point with electric field gradients (4 atoms, 4,896 k-points): 35 s on 4 vCPUs (Intel Xeon).", "r²SCAN single point (4 atoms, 2,548 k-points): 29 s on 4 vCPUs (Intel Xeon).", "Together these used 9.1 vCPU-minutes."]}}